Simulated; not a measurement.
{"formula": "Pb2NiNpO8", "space_group": "Cmmm", "property": "magnetic ground state among collinear orders", "method": {"name": "r²SCAN+U (U = 2.4 eV on Ni and 1 eV on Np)", "program": "dft", "known_error": "On oxides and halides with a U in our tests, it told rightly whether a magnet has a net moment or is an antiferromagnet in 158 of 184, missed measured ordered moments by 0.3 μB on average, and gave an order to 10 of 11 that really have none."}, "notes": ["The moments are spins alone, and a site's is that within a sphere whose radius is about 0.4 of its atom's shortest bond.", "The values with spin–orbit coupling rest on a further run, with no atom moved and the spins started along c. All the others leave it out. A small change in an actinide's spin doesn't show that the coupling matters little.", "The moments on neptunium are the spins alone, without the orbital moment, which opposes the spin and is usually as large or larger. The real moments on neptunium, and their order, may be quite different, or they may vanish.", "In our tests on oxides, the gap in r²SCAN with a U missed measured ones by 0.5 eV on average, and was about as often too wide as too narrow.", "With spin–orbit coupling a gap in r²SCAN+U is usually too narrow, so it needn't be nearer the real one than the gap without."], "caution": "Some of these results are doubtful; see the notes after them.", "structure": {"cell": {"a": 7.054, "b": 7.083, "c": 6.457}, "sites": [["Pb", "4k", 0, 0, 0.241], ["Ni", "2b", 0.5, 0, 0], ["Np", "2c", 0.5, 0, 0.5], ["O", "4g", 0.2052, 0, 0], ["O", "4h", 0.1932, 0, 0.5], ["O", "8n", 0, 0.3158, 0.2609]], "relaxed_in": "r²SCAN+U (U = 2.4 eV on Ni and 1 eV on Np)", "starting_structure": "a calculated one from the Alexandria database"}, "values": {"magnetic_order": "antiferromagnetic", "kind_of_order_is_decided_in_this_method": true, "net_moment_μB_per_formula_unit": 0.0, "site_moments_μB": {"Ni": [1.7, -1.7], "Np": [1.06, -1.06]}, "with_spin_orbit": {"sizes_of_spin_moments_μB": {"Ni": 1.7, "Np": 0.99}}, "without_it_on_the_same_k_points": {"sizes_of_spin_moments_μB": {"Ni": 1.7, "Np": 1.06}}, "list_of_orders": [{"order": "the ground state's order (spins opposed in none of the Ni–Np pairs at 3.23 Å and half of the Ni–Ni pairs at 5.00 Å)", "energy_meV_per_magnetic_atom": -4.9}, {"order": "spins opposed in half of the Ni–Np pairs at 3.23 Å and half of the Ni–Ni pairs at 5.00 Å", "energy_meV_per_magnetic_atom": -3.8}, {"order": "spins opposed in all of the Ni–Np pairs at 3.23 Å and half of the Ni–Ni pairs at 5.00 Å", "energy_meV_per_magnetic_atom": -3.6}, {"order": "parallel spins", "energy_meV_per_magnetic_atom": 0}, {"order": "Ni opposed to Np (spins opposed in all of the Ni–Np pairs at 3.23 Å and none of the Ni–Ni pairs at 5.00 Å)", "energy_meV_per_magnetic_atom": 3.6}]}, "ground_state": {"method": "r²SCAN+U", "program": "dft", "energy_above_hull_meV_per_atom": 47}, "notes_on_the_results": {"notes": ["By their coarse meshes of k-points, the list's energies can be several meV off.", "Spins are parallel out to 3.23 Å, and opposed in half of the Ni–Ni pairs at 5.00 Å and in half of the Np–Np pairs at 5.00 Å. The spins form alternating (110) layers, 5.0 Å apart.", "This is the lowest state found from ten collinear starts. The list's distances and energies, per Ni or Np atom, are from rougher runs with fewer k-points, on the structure relaxed from parallel spins. With the full k-points, and relaxed only where that promised a gain, this state lies 4.6 meV per Ni or Np atom below parallel spins. Relaxing this order promised next to no gain, so its structure is the one to which the parallel start relaxed. The list leaves out further states, from +1.4 up.", "The electrons with a U may settle in several states, and this is the lowest that a search found in this cell."]}}